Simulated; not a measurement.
{"title": "Co-reactant's ligand exchange, on amorphous SiO₂ with 4.1 OH per nm²: first HfCl₄ binds at O–H and loses Cl as HCl; then the grafted group loses Cl as HCl to another O–H; and in this step H₂O replaces the grafted group's Cl with OH, releasing HCl", "sort": "co-reactant's ligand exchange", "process": "Steps of this sort occur in a co-reactant's half-cycle of atomic layer deposition. These molecules and this surface are one of many combinations that were calculated for comparison, and need not be a working process.", "equation": "(O)₂HfCl₂* + H₂O → (O)₂HfCl(OH)* + HCl", "notation": "A star marks what is bound to the surface. The atoms before a grafted atom count the surface's hydrogens that its ligands have taken, and it may be bonded to more.", "surface": "amorphous SiO₂ with 4.1 OH per nm², carrying the product of O–H* + HfCl₄ → O–HfCl₃* + HCl, and then of O–H* + O–HfCl₃* → (O)₂HfCl₂* + HCl. Its Hf atom is bonded to two O and one OH of the face's own", "molecules": ["HfCl₄, hafnium tetrachloride", "H₂O, water", "HCl, hydrogen chloride"], "series": [{"series": "on several surfaces: first HfCl₄ binds at X–H and loses Cl as HCl; then the grafted group loses Cl as HCl to another X–H; and in this step H₂O replaces the grafted group's Cl with OH, releasing HCl", "what_changes": "the surface", "here": "amorphous SiO₂ with 4.1 OH per nm²"}, {"series": "on amorphous SiO₂ with 4.1 OH per nm²: first MCl₄ binds at O–H and loses Cl as HCl; then the grafted group loses Cl as HCl to another O–H; and in this step H₂O replaces the grafted group's Cl with OH, releasing HCl", "what_changes": "the central atom M", "here": "Hf"}, {"series": "on amorphous SiO₂ with 4.1 OH per nm²: first HfL₄ binds at O–H and loses L as HL; then the grafted group loses L as HL to another O–H; and in this step H₂O replaces the grafted group's L with OH, releasing HL", "what_changes": "the ligand L", "here": "Cl"}], "method": {"slab": "The slab was cut from a glass that the learned potential PET-MAD-S 1.6 quenched from the melt, and that r²SCAN+rVV10 relaxed to zero stress. Its lower part is held, and the cut bonds there are capped with H or OH. That potential chose which silanols to condense, and annealed the top, and r²SCAN+rVV10 then chose among several forms. This is one patch of 1.5 nm² of one glass, whose sites differ from each other and from other patches'. It has strained small rings, and hollows about 5 Å deep. The first exchange was kept to silanols with another Si's within 3.2 Å, so that a second is in reach. For this record DFT relaxed all but the 34 held atoms of the slab's 102 (HfSi₂₉H₁₀O₆₀Cl₂), in a periodic cell of 12.05 by 12.04 Å at 91° (1.45 nm²) that is 27.5 Å high.", "dft": "Plane-wave PAW DFT in our DFT code, with a cutoff of 540 eV (around which the plane waves fade out), the Γ point alone, Gaussian smearing of 0.01 eV and a dipole correction. Each gas is one molecule in a box, at the same cutoff. Structures were converged on r²SCAN+rVV10's own forces, to 0.03 eV/Å unless a doubt says otherwise, by our optimiser, in which a learned potential only chooses the next point. Each energy is then a single point with a search for lower electronic states, magnetic ones included. The values in HSE06-D3(BJ), rev-vdW-DF2, RPBE and ωB97M-V are such single points on r²SCAN+rVV10's structures, and not those methods' own minima or saddles. RPBE has no dispersion term, so can put a state that dispersion binds, as it does a large adsorbed molecule, far too high.", "search": "Paths were searched with the potential PET-MAD (PET-MAD-S 1.6, learned from r²SCAN without spin), with D3(BJ) added. From 5 choices of reacting atoms it relaxed 240 poses with the bonds half made, tried to climb from 35 of them to saddles, and drove the bonds from 20 other starts, and found 23 paths, repeats included. The choices were of these sorts: at the grafted Hf, with the molecule's hydrogen going straight to the Cl; at the grafted Hf, with the molecule's proton passed on by an OH bonded to one Hf and one Si; at the grafted Hf, with the molecule's proton passed on by an OH bonded to one Si. A second learned potential made 153 further searches for saddles and relaxed 200 poses of the adsorbed gas. The path that is given began as the second potential's proposal. 8 of the lowest paths were then tried in DFT. The record gives one that runs downhill from the gas if there is one, and otherwise the lowest, preferring those without side reactions. A lower path, or another reaction altogether, may exist. Any barrier between the gas and the path's start wasn't searched for in DFT.", "zero_point_terms": "They are harmonic, from the vibrations of 11 atoms at and around the reacting bonds, with all the others held. Each is for r²SCAN+rVV10's own states, and needn't suit a method whose value is between others.", "warnings": "The optimiser's points go through the program's interface for dynamics, which can warn of a trajectory's energy whenever the search jumps to an unrelated structure. A real change of electronic state at a given structure shows against its single point, and is then listed as a doubt."}, "known_errors": ["This sort of step missed our check against measurements. Against 4 measured apparent activation energies, of silanes with silica's OH and of water with Al–CH₃, with zero-point terms added, r²SCAN+rVV10 was off by 0.27 eV on average (31% of their mean size), and too low in 2. On the same structures the error was 0.26 eV (30%) in HSE06-D3(BJ), 0.28 eV (33%) in rev-vdW-DF2, 0.48 eV (56%) in RPBE. Of 5 differences over 0.3 eV between those cases, r²SCAN+rVV10 had the right sign in 3, and was off by 0.45 eV (55%) on average. One reference was measured in supercritical CO₂, and one is our slope through two measured rates. No barrier of a metal precursor, or on a nitride, was checked. As a rough test of energies, one molecule's ligand exchanges in r²SCAN+rVV10 released this share of a whole cycle's measured heat, which includes the film's condensation: 72% for Al₂O₃.", "In 97 random steps of this kind, searched with one potential, a second search with twice the tries found a path more than 0.1 eV lower, or one with no barrier, in 16, where barriers averaged 0.9 eV. Three slower ones hadn't ended, and neither search can find a mechanism that wasn't among its routes.", "On our structures, mostly of non-metals, VASP's single points repeated 133 of r²SCAN+rVV10's barriers to 0.008 eV on average (1% of their mean size), and 159 reaction energies to 0.012 eV (1%). A finer k-mesh moved such values by under 0.01 eV on average (under 1%), and by 0.17 eV at most.", "Energies are electronic ones, extrapolated to no smearing, with no zero-point, thermal or entropy terms and no spin–orbit coupling. They hold for this slab and coverage, and the slab's size wasn't varied for this case."], "reacting_bonds": {"site_and_mechanism": "at the grafted Hf, with the molecule's proton passed on by an OH bonded to one Hf and one Si", "bonds_to_form": ["Hf100–O103", "H104–O98", "H99–Cl102"], "bonds_to_break": ["O103–H104", "O98–H99"], "bonds_free_to_break_or_stay": ["Hf100–Cl102"]}, "outcome": "No saddle was found. The path rose to a shallow minimum 0.64 eV above its start. So as far as it was followed, the step needs only the rise to the products apart. The rest of the way to the gas wasn't calculated.", "values": [{"quantity": "rise with no saddle", "definition": "The energy of the products apart less that of the adsorbed complex. r²SCAN+rVV10 found no saddle on the way. The other methods didn't test for one.", "eV": {"r²SCAN+rVV10": 1.49, "HSE06-D3(BJ)": 1.47, "rev-vdW-DF2": 1.35, "RPBE": 1.17, "ωB97M-V": 1.47}, "agreement": "The slab's 4 methods with dispersion span 0.14 eV, or 9% of r²SCAN+rVV10's value.", "zero_point_term_to_add_eV": {"r²SCAN+rVV10": -0.17}}, {"quantity": "adsorption energy", "definition": "The energy of the adsorbed complex less that of the reactants apart. It's negative where the gas binds. The value includes a change of the surface's own, in which O98–Hf100 parted. Only places near the reacting sites were searched.", "eV": {"r²SCAN+rVV10": -1.14, "HSE06-D3(BJ)": -1.08, "rev-vdW-DF2": -1.04, "RPBE": -0.92, "ωB97M-V": -1.11}, "agreement": "The slab's 4 methods with dispersion agree on the sign, and span 0.10 eV, or 9% of r²SCAN+rVV10's value. RPBE, without dispersion, has the same sign as r²SCAN+rVV10.", "zero_point_term_to_add_eV": {"r²SCAN+rVV10": 0.1}}, {"quantity": "reaction energy", "definition": "The energy of the products apart less that of the reactants apart. It's negative where the step releases energy. The surface after was relaxed from this path's end, and may not be in its lowest form.", "eV": {"r²SCAN+rVV10": 0.35, "HSE06-D3(BJ)": 0.39, "rev-vdW-DF2": 0.31, "RPBE": 0.25, "ωB97M-V": 0.36}, "agreement": "The slab's 4 methods with dispersion agree on the sign, and span 0.08 eV, or 23% of r²SCAN+rVV10's value. RPBE, without dispersion, has the same sign as r²SCAN+rVV10.", "zero_point_term_to_add_eV": {"r²SCAN+rVV10": -0.07}}, {"quantity": "reaction energy to the lowest product found", "definition": "The same equation's energy, to the lowest product of a separate search over sites and conformers, which a learned potential proposed and DFT relaxed. No path to that product was calculated. This case's series take this value. Its route or site, before it relaxed: at the grafted Hf, with the molecule's hydrogen going straight to the Cl. In it Hf100 is bonded to O103, O95, O96, O98 and Cl102; O103 is bonded to H105 and Hf100.", "eV": {"r²SCAN+rVV10": 0.26, "HSE06-D3(BJ)": 0.32, "rev-vdW-DF2": 0.23, "RPBE": 0.26, "ωB97M-V": 0.25}, "agreement": "The slab's 4 methods with dispersion agree on the sign, and span 0.09 eV, or 35% of r²SCAN+rVV10's value. RPBE, without dispersion, has the same sign as r²SCAN+rVV10."}, {"quantity": "reaction energy before anything leaves", "definition": "The energy of the path's end less that of the reactants apart.", "eV": {"r²SCAN+rVV10": -0.25, "HSE06-D3(BJ)": -0.12, "rev-vdW-DF2": -0.19, "RPBE": 0.18, "ωB97M-V": -0.1}, "agreement": "The slab's 4 methods with dispersion agree on the sign, and span 0.15 eV, or 60% of r²SCAN+rVV10's value. RPBE, without dispersion, has the opposite sign to r²SCAN+rVV10.", "zero_point_term_to_add_eV": {"r²SCAN+rVV10": -0.02}}, {"quantity": "desorption energy of what leaves", "definition": "The energy of the products apart less that of the path's end. It includes the surface's relaxation afterwards, and no barrier to it was searched for.", "eV": {"r²SCAN+rVV10": 0.6, "HSE06-D3(BJ)": 0.51, "rev-vdW-DF2": 0.5, "RPBE": 0.07, "ωB97M-V": 0.46}, "agreement": "The slab's 4 methods with dispersion agree on the sign, and span 0.14 eV, or 23% of r²SCAN+rVV10's value. RPBE, without dispersion, has the same sign as r²SCAN+rVV10.", "zero_point_term_to_add_eV": {"r²SCAN+rVV10": -0.05}}], "states": {"about": "All of these are r²SCAN+rVV10's, unless a key names another method. An atom's number is its place in the cell, and a bonded neighbour is any atom within about 1.3 times the sum of the covalent radii, which at a saddle can be a mere contact. Energies count from the surface before the step, with any arriving gas far away. Stiff vibrations are the harmonic ones above 1300 cm⁻¹, of the atoms around the reacting bonds alone. A slab's gap and edges are those of the whole thin slab at its k-points, surface states and underside included, so they aren't the material's own. Where a molecule has no bound empty level, its LUMO is a state of its box. The dipole is the whole cell's, and is positive where its positive end is on top.", "in_order": [{"state": "the surface before the step", "is": "a minimum", "lengths_Å": {"H99–Cl102": 2.38, "O98–H99": 0.97, "Hf100–Cl102": 2.45}, "stiff_vibrations_per_cm": [3682], "bonded_neighbours_Å": {"O98": "H99 0.97, Si79 1.68, Hf100 2.40", "H99": "O98 0.97", "Hf100": "O95 1.91, O96 1.93, O98 2.40, Cl101 2.31, Cl102 2.45", "Cl102": "Hf100 2.45"}, "bader_charges_e": {"O98": -1.45, "H99": 0.63, "Hf100": 2.6, "Cl102": -0.69}, "gap_eV": {"r²SCAN+rVV10": 5.99, "HSE06-D3(BJ)": 7.01}, "band_edges_from_the_vacuum_eV": {"r²SCAN+rVV10": {"highest_filled": -8.44, "lowest_empty": -2.45}, "HSE06-D3(BJ)": {"highest_filled": -9.17, "lowest_empty": -2.16}}, "dipole_e_Å": -0.76}, {"state": "the arriving gas", "is": "a molecule of H₂O", "lengths_Å": {"O103–H104": 0.96}, "stiff_vibrations_per_cm": [1642, 3811, 3913], "bonded_neighbours_Å": {"O103": "H104 0.96, H105 0.96", "H104": "O103 0.96"}, "bader_charges_e": {"O103": -1.13, "H104": 0.57}, "homo_lumo_gap_eV": {"r²SCAN+rVV10": 7.22, "HSE06-D3(BJ)": 7.97}}, {"state": "the adsorbed complex", "is": "a minimum off the path, the lowest that was found with the gas whole, which may lie at another site", "energy_eV": -1.14, "lengths_Å": {"O103–H104": 1.0, "O103–Hf100": 2.2, "H104–O94": 1.63}, "stiff_vibrations_per_cm": [1613, 3075, 3747, 3832], "bonded_neighbours_Å": {"O94": "H97 0.98, Si72 1.64", "Hf100": "O96 1.92, O95 1.96, O103 2.20, Cl102 2.36, Cl101 2.39", "O103": "H105 0.96, H104 1.00, Hf100 2.20", "H104": "O103 1.00"}, "bader_charges_e": {"O94": -1.48, "Hf100": 2.62, "O103": -1.27, "H104": 0.67, "sum over the atoms from the gas": 0.04}, "gap_eV": {"r²SCAN+rVV10": 6.04, "HSE06-D3(BJ)": 6.91}, "dipole_e_Å": -0.56, "other_bonds_since_the_reactants": "O98–Hf100 parted"}, {"state": "the path's start", "is": "a minimum", "energy_eV": -0.89, "lengths_Å": {"Hf100–O103": 2.21, "H104–O98": 1.82, "H99–Cl102": 2.14, "O103–H104": 0.98, "O98–H99": 0.98, "Hf100–Cl102": 2.46}, "other_bonds_since_the_reactants": "O98–Hf100 parted"}, {"state": "the path's end", "is": "a minimum", "energy_eV": -0.25, "lengths_Å": {"Hf100–O103": 1.97, "H104–O98": 1.0, "H99–Cl102": 1.39, "O103–H104": 1.64, "O98–H99": 1.47, "Hf100–Cl102": 2.77}, "stiff_vibrations_per_cm": [1706, 3045, 3600], "bonded_neighbours_Å": {"O98": "H104 1.00, Si79 1.64", "H99": "Cl102 1.39", "Hf100": "O95 1.92, O96 1.94, O103 1.97, Cl101 2.36, Cl102 2.77", "Cl102": "H99 1.39, Hf100 2.77", "O103": "H105 0.97, Hf100 1.97", "H104": "O98 1.00"}, "bader_charges_e": {"O98": -1.46, "H99": 0.46, "Hf100": 2.64, "Cl102": -0.5, "O103": -1.3, "H104": 0.67}, "gap_eV": {"r²SCAN+rVV10": 5.71, "HSE06-D3(BJ)": 6.6}, "dipole_e_Å": -0.88, "other_bonds_since_the_reactants": "O98–Hf100 parted"}, {"state": "the surface after the step", "is": "a minimum", "lengths_Å": {"Hf100–O103": 1.92, "H104–O98": 0.97, "O103–H104": 1.76}, "stiff_vibrations_per_cm": [3514, 3578], "bonded_neighbours_Å": {"O98": "H104 0.97, Si79 1.60", "Hf100": "O95 1.90, O96 1.92, O103 1.92, Cl101 2.34", "O103": "H105 0.97, Hf100 1.92", "H104": "O98 0.97"}, "bader_charges_e": {"O98": -1.5, "Hf100": 2.62, "O103": -1.29, "H104": 0.66}, "gap_eV": {"r²SCAN+rVV10": 6.1, "HSE06-D3(BJ)": 7.16}, "band_edges_from_the_vacuum_eV": {"r²SCAN+rVV10": {"highest_filled": -8.33, "lowest_empty": -2.23}, "HSE06-D3(BJ)": {"highest_filled": -9.17, "lowest_empty": -2.01}}, "dipole_e_Å": -0.73, "other_bonds_since_the_reactants": "O98–Hf100 parted"}, {"state": "the leaving gas", "is": "a molecule of HCl", "lengths_Å": {"H99–Cl102": 1.28}, "stiff_vibrations_per_cm": [2970], "bonded_neighbours_Å": {"H99": "Cl102 1.28", "Cl102": "H99 1.28"}, "bader_charges_e": {"H99": 0.29, "Cl102": -0.29}, "homo_lumo_gap_eV": {"r²SCAN+rVV10": 7.77, "HSE06-D3(BJ)": 8.29}}]}, "structures": {"about": "Positions in Å of the reacting groups and the atoms that hold them, with the vacuum along +z. The slab is periodic in its plane, so two bonded atoms may be printed a cell apart. The minima and saddles are r²SCAN+rVV10's.", "the path's start": "Si79 11.21 6.63 14.88; O95 8.10 5.22 15.67; O96 7.75 2.51 16.22; O98 11.42 5.43 15.96; H99 11.15 5.69 16.86; Hf100 8.35 4.11 17.19; Cl101 6.56 4.17 18.69; Cl102 9.78 5.62 18.50; O103 10.31 3.14 16.92; H104 10.97 3.76 16.56; H105 10.52 2.25 16.56", "the path's end": "Si79 11.22 6.64 14.87; O95 8.13 5.26 15.73; O96 7.50 2.59 16.22; O98 11.47 5.50 16.01; H99 10.83 5.87 17.28; Hf100 8.48 3.99 17.13; Cl101 7.39 3.89 19.22; Cl102 9.95 6.00 18.35; O103 10.28 3.32 16.72; H104 11.11 4.56 16.04; H105 10.66 2.44 16.57"}, "run_times": ["search for the lowest product with the learned potential PET-MAD and D3(BJ), 3 runs (104 to 106 atoms): 222 to 768 s each on 16 vCPUs (AMD EPYC, Intel Xeon).", "first guesses at the step's saddles with the learned potential PET-MAD and D3(BJ), 3 runs (104 to 106 atoms): 344 to 570 s each on 16 vCPUs (AMD EPYC, Intel Xeon).", "relaxations with a learned potential, and not DFT, 4 runs (102 to 105 atoms): 10 to 69 s each on one shared H100.", "checks of the proposed structures with the learned potential PET-MAD and D3(BJ), 4 runs (104 to 106 atoms): 44 to 378 s each on 8 vCPUs (AMD EPYC, Intel Xeon).", "r²SCAN+rVV10 relaxation in our DFT code, with the learned potential PET-MAD choosing the steps, 21 runs (101 to 105 atoms): 43 to 121 s each on 16 vCPUs (AMD EPYC, Intel Xeon).", "r²SCAN+rVV10 single point in our DFT code, with a search for lower electronic states, 23 runs (101 to 105 atoms): 40 to 266 s each on 16 vCPUs (AMD EPYC, Intel Xeon).", "r²SCAN+rVV10 relaxation of a molecule in our DFT code, with the learned potential PET-MAD choosing the steps, 3 runs (2 to 5 atoms): 12 to 17 s each on 8 vCPUs (AMD EPYC).", "r²SCAN+rVV10 single point of a molecule in our DFT code, with a search for lower electronic states, 3 runs (2 to 5 atoms): 15 to 31 s each on 8 vCPUs (AMD EPYC).", "search for the step's paths with the learned potential PET-MAD and D3(BJ) (105 atoms): 6,605 s on 16 vCPUs (AMD EPYC).", "searches for saddles and their ends with a learned potential, and not DFT, 3 runs (105 atoms): 22 to 306 s each on one shared H100.", "turning groups about their bonds, with no energies: 2 s on 4 vCPUs (AMD EPYC).", "r²SCAN+rVV10 search for saddles and their ends in our DFT code, with the learned potential PET-MAD choosing the steps (105 atoms): 2,055 s on 16 vCPUs (AMD EPYC).", "rev-vdW-DF2 single point in our DFT code, with a search for lower electronic states, 2 runs (102 to 103 atoms): 58 to 59 s each on 16 vCPUs (AMD EPYC).", "RPBE single point in our DFT code, with a search for lower electronic states, 2 runs (102 to 103 atoms): 31 to 33 s each on 16 vCPUs (AMD EPYC).", "HSE06-D3(BJ) single point in our DFT code, with a search for lower electronic states, 2 runs (102 to 103 atoms): 13 to 16 s each on one H200.", "ωB97M-V single point in our DFT code, with a search for lower electronic states, 2 runs (102 to 103 atoms): 23 to 28 s each on one H200.", "rev-vdW-DF2 single point of a molecule in our DFT code, with a search for lower electronic states, 2 runs (2 to 3 atoms): 11 to 18 s each on 8 vCPUs (AMD EPYC, Intel Xeon).", "RPBE single point of a molecule in our DFT code, with a search for lower electronic states, 2 runs (2 to 3 atoms): 6 to 12 s each on 8 vCPUs (AMD EPYC, Intel Xeon).", "HSE06-D3(BJ) single point of a molecule in our DFT code, with a search for lower electronic states, 2 runs (2 to 3 atoms): 12 to 22 s each on 8 vCPUs (AMD EPYC, Intel Xeon).", "ωB97M-V single point of a molecule in our DFT code, with a search for lower electronic states, 2 runs (2 to 3 atoms): 34 to 56 s each on 8 vCPUs (AMD EPYC, Intel Xeon).", "rev-vdW-DF2 single points on 3 structures in our DFT code, with a search for lower electronic states (105 atoms): 206 s on 16 vCPUs (AMD EPYC).", "RPBE single points on 3 structures in our DFT code, with a search for lower electronic states (105 atoms): 121 s on 16 vCPUs (AMD EPYC).", "HSE06-D3(BJ) single points on 3 structures in our DFT code, with a search for lower electronic states (105 atoms): 39 s on one H200.", "ωB97M-V single points on 3 structures in our DFT code, with a search for lower electronic states (105 atoms): 88 s on one H200.", "r²SCAN+rVV10 force constants by finite differences in our DFT code, 4 runs (102 to 105 atoms): 473 to 824 s each on 16 vCPUs (AMD EPYC, Intel Xeon).", "r²SCAN+rVV10 force constants by finite differences in our DFT code, 2 runs (2 to 3 atoms): 35 to 46 s each on 8 vCPUs (AMD EPYC, Intel Xeon)."]}